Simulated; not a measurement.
{"material": "amorphous La₅₀Hf₃₆Bi₁₄ oxide", "nominal_atomic_percent": {"Bi": 5.22, "Hf": 13.43, "La": 18.66, "O": 62.69}, "how_its_cells_were_made": "The learned potential PET-MAD-S 1.6 cooled 6 melts of about 100 atoms (starting temperature 4300 to 4500 K) at 95 to 99 K/ps, with its pressure corrected to DFT's, to 45% of their starting temperature, and then to 300 K in a few ps. VASP, in r²SCAN+rVV10 without spin, then relaxed each glass's atoms and volume at 0 K. Springs kept the hot anions from pairing. So fast a quench leaves more disorder than a real glass has, and the composition may really crystallise or unmix.", "cell": "Number 6 of 6. One cell's values scatter about the glass's.", "atoms_in_the_cell": {"Bi": 5, "Hf": 13, "La": 19, "O": 62}, "structure": {"method": "A learned potential's quench, last relaxed in r²SCAN+rVV10 by our DFT code.", "cubic_cell_side_angstrom": 11.579, "positions_angstrom": {"Bi": [[3.38, 10.72, 9.8], [2.8, 3.04, 4.52], [10.64, 3.93, 3.84], [10.73, 4.57, 10.06], [8.77, 6.5, 6.97]], "Hf": [[8.93, 1.37, 3.61], [4.03, 6.46, 4.38], [5.04, 5.84, 1.35], [8.72, 10.52, 0.9], [5.87, 9.13, 0.01], [0.64, 5.67, 6.93], [7.15, 0.88, 10.13], [6.83, 11.5, 6.11], [4.75, 1.8, 7.71], [1.57, 8.08, 5.4], [1.42, 2.12, 1.28], [3.79, 4.85, 7.28], [0.86, 9.64, 8.06]], "La": [[10.67, 7.91, 3.19], [8.44, 6.36, 1.43], [7.63, 3.07, 0.82], [6.37, 3.56, 4.36], [3.38, 11.01, 5.43], [2.75, 8.94, 2.17], [6.69, 5.21, 9.5], [5.17, 8.47, 7.34], [11.11, 8.29, 10.99], [6.66, 8.69, 3.95], [5.06, 0.45, 2.27], [1.1, 2.02, 7.5], [8.57, 9.64, 8.67], [4.09, 2.62, 10.76], [2.67, 7.01, 9.75], [8.69, 2.52, 7.26], [1.42, 5.73, 1.56], [10.95, 0.86, 10.52], [0.47, 11.47, 3.68]], "O": [[7.6, 7.39, 8.5], [2.02, 4.92, 8.32], [7.92, 0.32, 8.28], [8.68, 0.9, 0.03], [7.08, 1.79, 2.86], [3.32, 2.87, 6.66], [7.8, 4.74, 7.4], [3.37, 6.59, 0.39], [7.2, 9.57, 6.59], [10.64, 8.83, 8.48], [10.86, 1.79, 4.15], [5.69, 7.2, 5.44], [9.98, 10.35, 10.79], [10.68, 5.88, 2.08], [0.36, 3.91, 6.12], [5.0, 11.45, 7.03], [1.6, 9.15, 10.03], [9.39, 8.58, 1.09], [3.34, 1.89, 1.26], [3.53, 8.62, 5.17], [5.27, 0.86, 9.45], [4.68, 4.75, 5.44], [0.83, 9.2, 3.8], [6.35, 7.19, 0.3], [0.42, 0.47, 1.22], [6.9, 9.96, 1.66], [6.74, 4.93, 2.25], [9.48, 11.19, 2.66], [9.48, 3.0, 2.23], [10.62, 2.52, 8.74], [4.51, 1.94, 4.13], [8.45, 7.39, 3.6], [5.4, 4.46, 11.43], [5.97, 1.5, 0.24], [8.79, 5.21, 10.91], [4.58, 6.37, 8.36], [4.9, 7.52, 2.75], [1.07, 10.0, 6.1], [5.85, 10.92, 4.46], [7.27, 10.3, 10.67], [1.42, 7.66, 7.53], [4.81, 9.0, 9.81], [0.44, 11.54, 8.66], [4.95, 3.67, 8.58], [2.15, 6.98, 3.56], [0.78, 8.08, 1.29], [2.58, 6.06, 5.94], [4.31, 10.07, 0.73], [8.6, 0.55, 5.42], [6.42, 2.03, 6.49], [0.61, 6.12, 10.73], [10.51, 5.69, 8.15], [1.0, 3.55, 2.59], [1.14, 2.81, 11.11], [1.79, 1.19, 5.25], [8.64, 3.22, 4.88], [2.87, 11.06, 3.13], [2.96, 1.47, 8.8], [3.93, 5.03, 2.82], [11.46, 6.85, 5.4], [7.55, 2.78, 9.73], [3.04, 9.92, 7.9]]}}, "density": {"method": "The volume that VASP's r²SCAN+rVV10 gave after the learned potential's quench.", "known_error": "It was 4% from the measured density (root mean square) in 45 oxide glasses and dense films.", "g_per_cm3": 7.48}, "thermal_conductivity": {"method": "Calculated by the harmonic theory of Allen and Feldman, in r²SCAN+rVV10 without spin, by our plane-wave PAW DFT code. That relaxed the cell's atoms again at its volume, to 0.003 eV/Å, and found its force constants by perturbation theory, at 500 eV and Γ. They were interpolated to 4×4×4 wavevectors, with the long-ranged forces of the Born charges. A mode's diffusivity sums its couplings to the others by the heat flux, and we gave that sum's delta function a Gaussian's standard deviation of 0.89 meV, which is four spacings of the lower half of the modes. The modes have Bose–Einstein statistics, and the structure is frozen at every temperature. Anharmonicity, the long free paths of sound waves, any electrons' heat and a film's interfaces are left out.", "known_error": "It usually reads low, and it failed its check on films. For about 55 bulk oxide glasses at room temperature, it gave a median 0.8 of the measured value, and 0.65 to 1.1 for eight in ten. About a quarter of those were measured as diffusivities, which we multiplied by our own heat capacities. For 19 oxide and nitride films the median was 0.8 too, but that range was 0.5 to 1.6, and it predicted the changes between one laboratory's films no better than assuming none. In–Zn and In–Ga–Zn oxides read 0.45 to 0.75, and no oxide of Hf or Zr could be checked. Other temperatures are nearly unchecked, and the cold values can be much lower still, as Si₃N₄'s was at 100 K.", "at_300_k_w_per_m_k": 0.686, "along_x_y_and_z_at_300_k_w_per_m_k": [0.698, 0.679, 0.681], "by_temperature_w_per_m_k": {"100 K": 0.372, "150 K": 0.496, "200 K": 0.584, "250 K": 0.645, "300 K": 0.686, "400 K": 0.735, "500 K": 0.761, "600 K": 0.776}}, "dielectric_response": {"method": "Perturbation theory in r²SCAN+rVV10 by our DFT code, on a shifted 2×2×2 mesh, with the ions' part from the harmonic modes at Γ. One soft mode can dominate that part in a cell.", "known_error": "These weren't themselves checked against measurements. In 356 oxide cells both constants were a median 2% above those of a method in VASP, whose static constant erred by about 25% against measured oxides. That one was 1.6 to 1.8 times too high for five of nine films with much La or Zr, and only 0.4 to 0.6 of the four highest measured constants, those of Nb₂O₅, SrTa₂O₆, LaLuO₃ and a bismuth borate.", "electronic_dielectric_constant": 4.33, "static_dielectric_constant": 22.5, "mean_born_charges_e": {"Bi": 3.87, "Hf": 4.67, "La": 4.19, "O": -2.57}}, "run_times": ["r²SCAN+rVV10 relaxation, perturbation theory with a field and Allen–Feldman sums in our DFT code (99 atoms): 874 s on 16 vCPUs (AMD EPYC)."]}